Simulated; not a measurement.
{"film": "MoSi2", "face": "tetragonal MoSi₂(112)", "precursor": "MoF5", "co_reactants": ["SiHCl3", "H2"], "about": "A calculated cycle of thermal atomic layer deposition (ALD), in growth on one face of the film itself, so it says nothing of nucleation on another material. Its values are calculated, and use a measurement only where they say so. The precursor and the process may never have been tried, and volatility wasn't calculated. * marks an adsorbed species, (g) a gas and (s) a solid. Formulas show which atoms are joined, and no multiple bonds.", "caveat": "In rev-vdW-DF2's tests of this slab with Cl, CO and an adatom, a finer k-mesh than the energies' moved an energy of adsorption by up to 0.02 eV (1.8%), a wider cell (where the site was the same) by 0.03 eV (2.3%), and more held layers by 0.09 eV (7.4%), where the percentages are of those energies' mean size. Its outer atoms shift off their symmetric places, in patterns that lie within 0.02 eV a cell of one another. The film is taken to be this form of the crystal, though it may grow in another, or be amorphous.", "series": ["Thermal ALD on tetragonal MoSi₂(112) with SiHCl3 and then H2, in which the metal's precursor changes", "Thermal ALD on tetragonal MoSi₂(112) from MoF5, in which the co-reactant changes", "Thermal ALD from MoF5 and SiHCl3 and then H2, in which the film or its face changes"], "conditions": "MoF5 at 10 Pa for 2 s, then SiHCl3 at 100 Pa for 10 s, then H2 at 100 Pa for 10 s, each followed by 5 s in vacuum. Single MoF5 units are in equilibrium with larger molecules, which are taken to land as such units with no barrier.", "method": {"slab": "The slab was cut from the crystal at rev-vdW-DF2's lattice (a = 3.215, c = 7.867 Å), and is 8.3 Å thick, with its lowest 57% of atoms held and Si outermost. In rev-vdW-DF2 it had the lowest surface energy of 19 endings of 9 low-index faces that aren't polar, each in its smallest cell, at chemical potentials midway between those of the film's equilibria with its two neighbouring solids.", "dft": "Plane-wave PAW DFT in our DFT code. Each adsorbed fragment and each step was calculated alone on a slab about 11 to 14 Å wide. Learned potentials proposed poses and paths, and rev-vdW-DF2 gave the structures and the adsorbates' harmonic vibrations. r²SCAN+rVV10, optB88-vdW and RPBE are single points on those. optB88-vdW is close kin to rev-vdW-DF2, so their agreement shows little. RPBE has no dispersion, and can leave a molecule unbound on those structures, which acts as a false barrier to its landing, so its kinetics means little for bulky precursors.", "network": "The steps were listed by rule: the loss of each ligand, the scissions of small fragments, chosen transfers of H and of ligands, and the ways to volatile products. A step outside that list may be faster. A metal complex or silane that any of our cycles doses is taken only in the pose in which it lands, even where a step makes it on the face. Some have a form that is lower by 0.2 to about 2 eV, so such a step can be far too slow.", "rates": "Harmonic transition-state theory, on the adsorbates' own modes less a saddle's lowest, with those under 50 cm⁻¹ raised to that, and ideal gases with their full entropy. There's no tunnelling, and equivalent paths count once. Diffusion and a molecule's landing in its adsorbed state are assumed to have no barrier. An atom joins or leaves a solid, with no barrier, as a bare adatom. On a flat face a lone one usually lies well above the solid, so the last ligand may leave more easily at a real step or island. A metal atom can also do so with one of the face's O, as at a kink, and in a further run with one halogen. Either can give etching, which may or may not be real. Where DFT's layers of a compound film's own elements, or of Al or Zn, gather into islands, atoms also pass straight between those and the solids, which can speed etching as well as growth, though a step's values are a lone adatom's. Other atoms first have to leave theirs.", "simulation": "Our own mean-field rate equations, with 15 sites a nm² and nothing fitted to measurements, ran from the clean face for up to 100 cycles. Residues can go on building up for thousands, so even a growth that isn't marked as still changing may later fall, or stop. By-products never return, one with a metal, Si or B but no C or H leaves no faster than its vapour pressure in that functional allows (where it isn't also a reactant, and the calculated solids and 100 Pa of O2 can make it up; RPBE's is often many powers of ten above the others', and can give false etching), and the face keeps its structure. In a cycle, residues stay on top and block the face, and a solid that their chemical potentials favour is only noted. The precursor was also run by itself, on the steps that all its cycles on this face share, and once more with its metal's carbides, nitrides, oxides and phosphides free to grow and one atomic layer of the film within reach. Any carbon of its own can also become graphite, with no barrier, in a third such run, and in no other. In those three its own O, and its N except on a nitride, are crowded as its other fragments are. No other solid has a surface of its own, so the model can miss the growth of an oxide that ends a real window. The cycles ended sooner only where they repeated exactly, or were very slow to integrate. Any others are marked as still changing if their deposit varied by over 5% plus 0.005 atoms a nm² in the last 30, unless they swing. A swing's mean can depend on the time steps. The metal and each calculated compound of the film's two elements can grow, with no barrier to nucleation or to mixing, though a bare metal atom reaches a compound only through its pure solid, and one atomic layer of the earlier film can react in each cycle, or in the whole of a reactant's run by itself. Many windows rest on that depth. Si or B that nothing takes up stays adsorbed, so its dose limits itself by assumption. Bare foreign adatoms that are under 1e-20 a site name no solid, unless the face also holds islands of them, or bare carbon chains.", "crowding": "A fragment's binding weakens as in DFT's layers of it, or of one with the same two or more atoms other than H, and steeply beyond the densest, which a small cell can make too sharp for a large ligand. Any other, and NH3, is raised by the layer's spreading pressure times its van der Waals footprint, and if it's volatile by at most its binding. Any attraction in DFT's layers is left out, unless single atoms gather into islands. A gas with a calculated vapour pressure counts as volatile above 1e-4 Pa, a sharp switch that can itself start or stop the growth. Only this cycle's own layers lend their curves, so another cycle on this face may crowd the same fragment differently. A molecule that may lie on top of the layer takes almost no room, so one that evaporates slowly can pile up past a layer. A metal complex's saddle is raised as its reactants are, and any other by the mean of its two sides. There are no hydrogen bonds between unlike species, so NH3 and H2O are hindered too much. In 5678 of our rev-vdW-DF2 calculations of a fragment or a saddle in a layer of another, made after this rule was chosen, the mean rise was 0.52 eV, and 0.80 eV by this rule, whose mean error was 0.50 eV (77% of the rises' mean size). 40% of those layers were of O, CO, Cl or F, and 75% on pure metals. A full layer can jam, since a step's products need their whole size in it, which can give a false lack of growth. Growth can be very sensitive to those sizes: making one residue 7% smaller cut one cycle's a hundredfold, and giving fragments that differ only in H their own sizes, in place of one, moved some onsets by over 200 K, in several functionals alike. The model also assumes that H crowds only H, that bare metal atoms crowd only each other, that a co-reactant's own O, N, halogen, Si, B, Al or Zn species crowd only each other (but for O beside a halide or oxide precursor), and that all the rest crowd each other. In DFT's layers those groups do crowd each other. The assumption stands in for a real layer's defects and for reactions on top of it, so the groups' amounts can add up to more than a real face holds. One further run has a single group."}, "checks_against_measurements": ["This model missed our pass mark against published processes (70% of each outcome right, and temperatures within 50 K, better than guessing their median and 75% in order). So did an earlier version, whose cases guided its changes. It ran at its own doses, on flat faces, and is fitted to no case, but wasn't built blind to any. Growth counted, self-limited or not, at any temperature that the paper tried, unless one foreign solid stayed favoured. The figures are rev-vdW-DF2's. Its new cases are too few for a pass. Of 6 processes that grew the metal, it grew it in 3, but all of those are just old cases with one more dose. In 6 that grew an oxide or a nitride, it grew no metal, but nothing else either. For 7 precursors, its temperatures of decomposition were a mean 219 K from the published ones (42% of the absolute temperature; +162 K with its sign), or 120 K (23%; +40 K) if their carbon can become graphite, against 85 K for guessing their median. Many of the published ones are only upper bounds, and one is disputed. On the old cases, which are no test of the changes, it grew the metal in 19 of the 24 that did (RPBE in 4, and rev-vdW-DF2 in 2 if every adsorbate crowds every other), and wrongly in 3 of the 11 that didn't. It was off by 78 K (16%; +58 K) in 18 lowest reported temperatures of growth, against 47 K for guessing, and by 267 K (50%; +255 K) in 8 of decomposition, or 126 K (24%; +37 K) with graphite, against 86 K. Temperatures outside 50 to 650 °C count as those ends, and without graphite 9 of the 15 precursors didn't decompose below 650 °C. Most of the processes that grew the metal burn the ligands of Ru, Rh or Ir, and none confirms the model's growth from a chloride, or of a silicide or an aluminide.", "Against the tabulated enthalpies of 26 whole reactions of 12 precursors (halides, carbonyls and RuO₄), for each molecule of precursor, the mean absolute error was 1.57 eV (47% of the mean size) in rev-vdW-DF2, 1.59 (47%) in r²SCAN+rVV10, 1.94 (57%) in optB88-vdW and 1.76 (52%) in RPBE. Every one was too far uphill in every method, so the methods' spread doesn't show this error. VASP repeated three of them in all but RPBE, and was a further 0.05 to 0.36 eV uphill (2% to 13% of the error). In rev-vdW-DF2, 93 differences between them of over 0.3 eV (5.1 on average) were 15% off, and 95% had the right sign. So rev-vdW-DF2 missed our pass mark (0.5 eV and 15%). For 3 that burn two precursors' ligands, the mean absolute error was 5.53 eV (8.9% of the mean size) in rev-vdW-DF2, 4.46 (7.1%) in r²SCAN+rVV10, 5.67 (9.1%) in optB88-vdW and 4.88 (7.8%) in RPBE. So rev-vdW-DF2 missed our pass mark (the same).", "Against 15 barriers of small molecules on Ru, Rh, Ir and NiAl, derived from measurements (three are those of functionals that match molecular beams, one of them RPBE), the mean absolute error was 0.41 eV (46% of the mean size) in rev-vdW-DF2, 0.50 (55%) in r²SCAN+rVV10, 0.35 (39%) in optB88-vdW and 0.16 (18%) in RPBE. On average rev-vdW-DF2 put the 7 from the gas 0.56 eV (77%) too low, the 5 splittings on the surface 0.29 eV (31%) too low and the 3 recombinations 0.28 eV (22%) too high. In rev-vdW-DF2, 29 differences between them of over 0.2 eV (0.87 on average) were 58% off, and 86% had the right sign. So rev-vdW-DF2 missed our pass mark (0.2 eV and 25%, with differences under 50% off and 85% right in sign). RPBE met it. Trends between faces are barely tested. No measured case had a halogen, a precursor or a large ligand, or was on Mo or a silicide.", "Against 9 binding energies of H, O and small molecules on Ru, Rh and Ir, derived from measurements, the mean absolute error was 0.33 eV (29% of the mean size) in rev-vdW-DF2, 0.49 (43%) in r²SCAN+rVV10, 0.33 (29%) in optB88-vdW and 0.29 (25%) in RPBE. In rev-vdW-DF2, all of them were too strong. RPBE's error is mostly that of NH₃ and two alkanes, which it binds too weakly or not at all. In rev-vdW-DF2, 7 differences between them of over 0.2 eV (0.61 on average) were 25% off, and 100% had the right sign. So rev-vdW-DF2 missed our pass mark (0.2 eV and 25%, with differences under 50% off and 85% right in sign). Trends between faces are barely tested. No measured case had a halogen, a precursor or a large ligand, or was on Mo or a compound."], "this_network": {"fragments": 50, "steps": {"with a saddle": 62, "with no saddle on their lowest proposed path": 4, "with an estimated top": 3, "dropped, since a fragment of theirs falls apart by itself": 2}, "layers": 9}, "how_steps_are_given": "Each functional's list is the reaction energy and the barrier (electronic, in eV), and log10 of the rate constant per second at 200, 300 and 400 °C. All are for the bare face, and count from reactants that lie apart, so crowding changes them. A rate is the constant times each reactant's coverage, and a landing's is for one site at its dose's pressure. The bonds and the prefactor are rev-vdW-DF2's, and the prefactor goes with the electronic barrier at 300 °C. The lists of fastest steps rank only scissions, chosen transfers and desorption, and not additions or most other reverse steps, which may be faster.", "cycle": {"simulation": "rev-vdW-DF2's at 50 °C", "outcome": "unlimited growth, off the film's composition", "its last cycle's balance for each Mo atom, to two figures, without traces but with side reactions, which an endless supply of gas can make huge": "1.1 [MoF5]2(g) + 3.7 MoF5(g) → Mo(s) + 5 MoF6(g)", "doubt": "For its gases to leave at 50 °C, the model's crowding has to weaken their binding: MoF6's by at least 1.4 eV. On a real face they may stay, or react in another way.", "route": "One closed route along that cycle's net flows, for one unit of Mo. Others run beside it, so its net reaction needn't be the balance. On balance this route takes up no SiHCl3 and H2.", "net": {"reaction": "3 [MoF5]2(g) → Mo(s) + 5 MoF6(g)", "electronic energy, and free energy at 200, 300 and 400 °C with each gas at 1 bar, in eV": {"rev-vdW-DF2": [-0.24, -1.09, -1.23, -1.37], "r²SCAN+rVV10": [1.46, 0.62, 0.47, 0.33], "optB88-vdW": [0.3, -0.54, -0.69, -0.83], "RPBE": [-0.28, -1.12, -1.27, -1.41]}, "agreement": "The functionals disagree on the sign at 300 °C, where they differ by up to 1.74 eV, or 190% of its mean size.", "by_other_methods": {"about": "Enthalpy at 298 K, partly from measurement. The gases and the solid's free atoms are in each method, in Gaussians, with rev-vdW-DF2's vibrations. The atoms condense by their elements' measured enthalpies of sublimation (CRC Handbook, 2000), and a compound forms from its elements in rev-vdW-DF2. It has no spin–orbit coupling, whose lowering of a heavy atom would put deposition further downhill. No rate or simulation uses it. Against the tabulated enthalpies of 12 reductions of gaseous halides and oxides by H₂, the mean absolute error was 0.46 eV (20% of the mean size) in ωB97M-V, 0.55 (23%) in ωB97M(2) and 0.35 (15%) in CCSD(T). So ωB97M-V missed our pass mark (0.5 eV and 15%). On the 26 reactions by which the slabs' methods were checked, the mean absolute error was 0.72 eV (21% of the mean size) in ωB97M-V, 0.85 (25%) in ωB97M(2) and 0.32 (9.4%) in CCSD(T). On the 3 that burn ligands, the mean absolute error was 1.68 eV (2.7% of the mean size) in ωB97M-V, 1.68 (2.7%) in ωB97M(2) and 0.32 (2.1%) in CCSD(T) (on the 1 that gave a value). No scored case had Rh or Ir.", "enthalpy_at_25_°C_eV": {"CCSD(T)": 2.92, "ωB97M-V": 3.06, "ωB97M(2)": 2.49}}}, "doses": [{"dose": "MoF5", "sum": "3 [MoF5]2(g) → Mo(s) + 5 MoF6(g)", "steps": [{"step": "[MoF5]2(g) → 2 MoF5*", "times": "3", "rev-vdW-DF2": [-4.43, 0.0, 0.2, -1.7, -3.0], "r²SCAN+rVV10": [-5.47, 0.0, 2.9, 0.8, -0.9], "optB88-vdW": [-4.58, 0.0, 1.1, -0.9, -2.3], "RPBE": [-3.0, 0.0, -6.3, -7.0, -7.5]}, {"step": "MoF5* → MoF4* + F*", "note": "In DFT further bonds parted beyond its top.", "rev-vdW-DF2": [-0.96, 0.16, 10.9, 11.2, 11.4], "r²SCAN+rVV10": [-0.97, 0.27, 9.8, 10.3, 10.6], "optB88-vdW": [-0.94, 0.16, 10.9, 11.2, 11.4], "RPBE": [-1.08, 0.19, 10.5, 10.9, 11.1], "bonds_at_the_saddle": "Mo–F 2.96 Å", "log10_prefactor": 12.6}, {"step": "MoF4* → MoF3* + F*", "rev-vdW-DF2": [-1.14, 0.09, 11.4, 11.6, 11.7], "r²SCAN+rVV10": [-0.86, 0.23, 9.9, 10.3, 10.6], "optB88-vdW": [-1.03, 0.1, 11.3, 11.5, 11.6], "RPBE": [-1.03, 0.24, 9.8, 10.3, 10.6], "bonds_at_the_saddle": "Mo–F 2.27 Å", "log10_prefactor": 12.3}, {"step": "MoF3* → MoF2* + F*", "note": "In DFT further bonds parted beyond its top.", "rev-vdW-DF2": [-0.35, 0.06, 12.3, 12.5, 12.5], "r²SCAN+rVV10": [-0.31, 0.1, 12.0, 12.1, 12.3], "optB88-vdW": [-0.5, 0.04, 12.5, 12.6, 12.7], "RPBE": [-0.39, 0.02, 12.8, 12.8, 12.8], "bonds_at_the_saddle": "Mo–F 2.65 Å", "log10_prefactor": 13.0}, {"step": "MoF2* → MoF* + F*", "note": "Its lowest proposed path had no saddle. Any further barrier is the height of a pose on that path over the lowest one.", "rev-vdW-DF2": [-2.16, 0.0, 13.0, 13.1, 13.1], "r²SCAN+rVV10": [-2.35, 0.0, 13.0, 13.1, 13.1], "optB88-vdW": [-2.0, 0.0, 13.0, 13.1, 13.1], "RPBE": [-2.42, 0.0, 13.0, 13.1, 13.1], "log10_prefactor": 13.1}, {"step": "MoF* → Mo* + F*", "rev-vdW-DF2": [0.08, 0.64, 5.5, 6.7, 7.5], "r²SCAN+rVV10": [0.02, 0.63, 5.7, 6.8, 7.6], "optB88-vdW": [0.08, 0.65, 5.4, 6.6, 7.4], "RPBE": [0.11, 0.72, 4.7, 6.0, 6.9], "bonds_at_the_saddle": "Mo–F 2.05 Å", "log10_prefactor": 12.3}, {"step": "MoF5* + F* → MoF6*", "times": "5", "rev-vdW-DF2": [1.19, -2.5, 0.3, 2.4], "r²SCAN+rVV10": [1.44, 1.87, -6.2, -2.7, -0.2], "optB88-vdW": [1.14, 1.49, -2.1, 0.6, 2.6], "RPBE": [0.88, 1.28, 0.1, 2.5, 4.2], "bonds_at_the_saddle": "Mo–F 3.31 Å", "log10_prefactor": 13.8}, {"step": "MoF6* → MoF6(g)", "times": "5", "rev-vdW-DF2": [2.46, 2.46, -10.7, -6.3, -3.2], "r²SCAN+rVV10": [3.16, 3.16, -18.1, -12.4, -8.4], "optB88-vdW": [2.69, 2.69, -13.1, -8.3, -4.9], "RPBE": [1.92, 1.92, -4.9, -1.5, 0.8], "log10_prefactor": 15.3}, {"step": "Mo* → Mo(s)", "reaction_energy_eV": {"rev-vdW-DF2": -0.7, "r²SCAN+rVV10": -0.64, "optB88-vdW": -0.71, "RPBE": -0.48}}]}]}, "competing_reactions": {"fastest_steps_of_each_reactant_and_ligand": {"MoF5*": [{"step": "MoF5* → MoF4* + F*", "values": "as above"}, {"step": "MoF5* + Si* → MoF4* + SiF*", "note": "In DFT further bonds parted beyond its top.", "rev-vdW-DF2": [-0.33, 7.4, 8.5, 9.2], "r²SCAN+rVV10": [-0.37, 0.97, 3.0, 4.8, 6.1], "optB88-vdW": [-0.29, 0.57, 7.3, 8.3, 9.1], "RPBE": [-0.42, 0.65, 6.4, 7.6, 8.5], "bonds_at_the_saddle": "Mo–F 2.06 Å, F–Si 2.10 Å", "log10_prefactor": 13.3}, {"step": "MoF5* + SiCl3* → MoF4* + SiCl3F*", "note": "In DFT further bonds parted beyond its top.", "rev-vdW-DF2": [0.25, 0.83, 3.7, 5.3, 6.4], "r²SCAN+rVV10": [0.32, 1.35, -1.8, 0.7, 2.5], "optB88-vdW": [0.28, 0.98, 2.2, 4.0, 5.3], "RPBE": [0.08, 1.3, -1.2, 1.2, 2.9], "bonds_at_the_saddle": "Mo–F 2.87 Å, F–Si 2.40 Å", "log10_prefactor": 12.6}, {"step": "MoF5* → MoF5(g)", "rev-vdW-DF2": [2.75, 2.75, -10.2, -5.3, -1.9], "r²SCAN+rVV10": [3.41, 3.41, -17.3, -11.1, -6.8], "optB88-vdW": [2.87, 2.87, -11.5, -6.4, -2.8], "RPBE": [1.73, 1.73, 0.6, 3.7, 5.8], "log10_prefactor": 18.9}], "SiHCl3*": [{"step": "SiHCl3* → SiHCl3(g)", "rev-vdW-DF2": [0.4, 0.4, 12.3, 12.8, 13.1], "r²SCAN+rVV10": [0.41, 0.41, 12.2, 12.7, 13.1], "optB88-vdW": [0.5, 0.5, 11.2, 11.9, 12.4], "RPBE": [-0.22, 0.0, 13.0, 13.1, 13.1], "log10_prefactor": 16.3}, {"step": "SiHCl3* → SiCl3* + H*", "rev-vdW-DF2": [-1.22, 0.5, 7.3, 8.1, 8.7], "r²SCAN+rVV10": [-1.36, 0.59, 6.3, 7.3, 8.0], "optB88-vdW": [-1.21, 6.8, 7.7, 8.3], "RPBE": [-1.19, 0.67, 5.4, 6.6, 7.4], "bonds_at_the_saddle": "Si–H 1.60 Å", "log10_prefactor": 12.5}, {"step": "SiHCl3* → SiHCl2* + Cl*", "rev-vdW-DF2": [-1.3, 0.56, 6.7, 7.7, 8.3], "r²SCAN+rVV10": [-1.4, 0.69, 5.3, 6.5, 7.4], "optB88-vdW": [-1.29, 0.65, 5.8, 6.9, 7.7], "RPBE": [-1.25, 0.81, 4.0, 5.5, 6.5], "bonds_at_the_saddle": "Cl–Si 2.26 Å", "log10_prefactor": 12.6}], "H2*": [{"step": "H2* → H2(g)", "rev-vdW-DF2": [0.06, 0.06, 11.5, 11.4, 11.4], "r²SCAN+rVV10": [0.06, 0.06, 11.5, 11.5, 11.4], "optB88-vdW": [0.08, 0.08, 11.3, 11.3, 11.2], "RPBE": [-0.02, 0.0, 12.3, 12.1, 12.0], "log10_prefactor": 12.0}, {"step": "H2* → 2 H*", "rev-vdW-DF2": [-0.98, 0.7, 3.0, 4.2, 4.9], "r²SCAN+rVV10": [-1.19, 0.66, 3.4, 4.5, 5.2], "optB88-vdW": [-1.0, 0.76, 2.4, 3.6, 4.5], "RPBE": [-0.97, 0.78, 2.2, 3.4, 4.3], "bonds_at_the_saddle": "H–H 0.95 Å", "log10_prefactor": 10.3}, {"step": "H2* + F* → HF* + H*", "rev-vdW-DF2": [1.0, 1.67, -8.0, -5.0, -2.9], "r²SCAN+rVV10": [1.0, 1.72, -8.5, -5.4, -3.3], "optB88-vdW": [1.06, 1.75, -8.8, -5.7, -3.5], "RPBE": [0.95, 1.78, -9.2, -6.0, -3.8], "bonds_at_the_saddle": "H–H 0.99 Å, H–F 1.23 Å", "log10_prefactor": 9.7}]}, "the_precursor_alone": {"about": "One dose and purge of the precursor on the clean face at 400 °C, in rev-vdW-DF2's simulation.", "gases_given_off_less_taken_up_per_nm2": {"MoF5(g)": -7600, "MoF6(g)": 3900, "MoF4(g)": 3600, "SiF4(g)": 7.9, "MoF3(g)": 0.17}, "left_on_each_nm2": {"F*": 13}, "one_of_its_routes": "MoF5(g) → 1/2 MoF6(g) + 1/2 MoF4(g)", "steps": [{"step": "MoF5(g) → MoF5*", "rev-vdW-DF2": [-2.75, 0.0, 3.8, 3.7, 3.7], "r²SCAN+rVV10": [-3.41, 0.0, 3.6, 3.7, 3.7], "optB88-vdW": [-2.87, 0.0, 3.8, 3.7, 3.7], "RPBE": [-1.73, 0.0, 3.8, 3.7, 3.7]}, {"step": "MoF5* → MoF4* + F*", "times": "1/2", "values": "as above"}, {"step": "MoF5* + F* → MoF6*", "times": "1/2", "values": "as above"}, {"step": "MoF6* → MoF6(g)", "times": "1/2", "values": "as above"}, {"step": "MoF4* → MoF4(g)", "times": "1/2", "rev-vdW-DF2": [2.98, 2.98, -12.3, -7.0, -3.2], "r²SCAN+rVV10": [3.36, 3.36, -16.3, -10.3, -6.1], "optB88-vdW": [3.02, 3.02, -12.7, -7.3, -3.5], "RPBE": [1.91, 1.91, -0.9, 2.4, 4.8], "log10_prefactor": 19.2}]}, "by_thermodynamics": {"about": "Each reactant's most favourable overall reaction by itself or with the film, whatever its rate, among the calculated solids and this network's gases, by rev-vdW-DF2's free energy at 300 °C.", "MoF5": {"reaction": "1.321 MoSi2(s) + MoF5(g) → 0.4643 Mo5Si3(s) + 5/4 SiF4(g)", "electronic energy, and free energy at 200, 300 and 400 °C with each gas at 1 bar, in eV": {"rev-vdW-DF2": [-5.12, -5.05, -5.04, -5.03], "r²SCAN+rVV10": [-5.42, -5.34, -5.33, -5.32], "optB88-vdW": [-5.24, -5.17, -5.16, -5.15], "RPBE": [-4.7, -4.63, -4.62, -4.61]}, "agreement": "The functionals agree on the sign at 300 °C, where they differ by up to 0.71 eV, or 14% of its mean size."}, "SiHCl3": {"reaction": "SiHCl3(g) → 1/4 Si(s) + 3/4 SiCl4(g) + 1/2 H2(g)", "electronic energy, and free energy at 200, 300 and 400 °C with each gas at 1 bar, in eV": {"rev-vdW-DF2": [-0.01, -0.08, -0.09, -0.1], "r²SCAN+rVV10": [0.0, -0.07, -0.08, -0.09], "optB88-vdW": [0.0, -0.06, -0.07, -0.09], "RPBE": [0.08, 0.01, 0.0, -0.01]}, "agreement": "The functionals disagree on the sign at 300 °C, where they differ by up to 0.09 eV."}, "H2": "none"}, "decomposition_in_the_gas": {"method": "Single points in Gaussian bases in our DFT code, on PBE0-D3(BJ) structures, for the single steps that a search with the learned potential OrbMol-v2 found likeliest. Saddles have transition-state theory's rates, and bonds that break without one a ceiling, from rejoining at every collision. The rates are for 10 Pa of the vapour in 100 Pa of N2, and are forward ones alone, so less is lost where the products rejoin. Surfaces, chains and routes of several steps aren't counted, and can be far faster. Against 5 measured rates of silanes' and aluminium alkyls' eliminations at high pressure, the rates were off by a mean factor of 18.1 in ωB97M-V, 19.8 in PBE0-D3(BJ) and 86.0 in r²SCAN-D4. As free-energy barriers, in ωB97M-V, 8 differences between them of over 0.2 eV (0.68 on average) were 29% off, and 100% had the right sign. So ωB97M-V missed our pass mark (tenfold, with differences under 50% off and 85% right in sign). No transition metal's rate was checked, nor the slowing at low pressure. These rates aren't in the simulation.", "MoF5": {"fastest_at_400_°C": "MoF5 → MoF4 + F", "log10 of a ceiling on the calculated channels' forward rate per second at 200, 300 and 400 °C": {"ωB97M-V": [-25.5, -18.1, -12.9], "PBE0-D3(BJ)": [-25.1, -17.8, -12.7], "r²SCAN-D4": [-29.7, -21.5, -15.8], "ωB97M(2)": [-26.7, -18.9, -13.6], "CCSD(T)": [-25.3, -17.9, -12.8]}, "notes_on_the_results": {"doubts": ["The splitting of Mo2F10 or Mo3F15 isn't counted as decomposition. In ωB97M-V, 0.483% of the formula units in 10 Pa are single MoF5 at 100 °C, and 100% at 400 °C. The total lacks their reactions with each other, and the oligomers' own channels."]}}, "SiHCl3": {"fastest_at_400_°C": "SiHCl3 → SiCl2 + HCl", "log10 of the calculated channels' forward rate per second at 200, 300 and 400 °C": {"ωB97M-V": [-18.0, -12.5, -8.6], "PBE0-D3(BJ)": [-16.2, -11.0, -7.4], "r²SCAN-D4": [-15.6, -10.5, -7.0], "ωB97M(2)": [-18.8, -13.1, -9.2], "CCSD(T)": [-18.4, -12.8, -8.9]}}, "H2": {"fastest_at_400_°C": "H2 → 2 H", "log10 of a ceiling on the calculated channels' forward rate per second at 200, 300 and 400 °C": {"ωB97M-V": [-39.8, -31.6, -25.8], "PBE0-D3(BJ)": [-38.0, -30.1, -24.5], "r²SCAN-D4": [-39.4, -31.3, -25.6], "ωB97M(2)": [-39.8, -31.6, -25.8], "CCSD(T)": [-40.2, -31.9, -26.1]}}}}, "simulated_growth": {"about": "Simulated every 25 °C. Growth is the metal's atoms a nm² in the last cycle, and counts from 0.15. It's unlimited, as in chemical vapour deposition, if it's over 30 or if a dose of the precursor by itself still deposits over a quarter as much after 200 to 1,900 s of it, on the shared steps, which lack any traps or routes that this cycle's add. That deposit may then still be changing, by tenfold or more. What one reactant deposits otherwise is named at about that share, and etching is a net loss of the metal. Such rates assume an endless supply of gas. Self-limited growth needn't be saturated, since the cycle may clear the residues that stop a reactant by itself. A window is where growth is self-limited, the metal's share of the deposit is within 9 at.% of the film's, the precursor doesn't go on depositing with its residues, and no foreign solid is named. One is named only if it's favoured at the end of every dose (in unlimited growth, of the precursor's), among the elements and the incomplete set of compounds, nearly all binary, that were calculated. The face also has to hold over one atom a nm² of each of its foreign elements, even if only in whole ligands, so a solid may be favoured within a window too. Of several, the one that gains most for each of its atoms is named, though another may be more stable. Where the cycles swing, and no solid passes that test in all of them, one that passes it in over half of them is named. Wherever growth passed those tests as self-limited, up to five cycles were also run with the precursor's dose 100 times as long, and likewise with that of any co-reactant with Al or Zn. The precursor's part of a deposit is its metal, and that co-reactant's is all the rest. Unless that part was then under 4.5 atoms a nm², or under 7.5 times the usual growth, whole runs followed with the dose 10 and 100 times as long, and one that swings gives its mean. A rise from one length to the next is steep if each usual dose's length adds over 0.15 atoms a nm², and over a quarter of the usual growth. Growth doesn't count as self-limited where that part passes 45 atoms a nm² (80 for the precursor on a metal, with a co-reactant of Si or B, or with one of Al or Zn where the precursor alone deposits under 0.15) with or after a steep rise, even if it then levels off. Where the hundredfold dose gave under 45, but over 13.5 and over 22.5 times the usual growth, a dose 1,000 times as long was run too, which counts only if its own rise is steep. All those runs start from the clean face, which a longer dose can poison sooner, so a rise can be missed. The amounts are given up to 400 °C, and not for the further runs. All four functionals put every checked deposition from a halide, a carbonyl or RuO4 too far uphill, by about half of its enthalpy's mean size, so a lack of growth, or etching, may be false even where they agree.", "doubt": "Any metal from the precursor by itself grows at this compound face's rates, though it would soon cover the face, so such growth may be false. MoF4 leaves as fast as its vapour pressure in the model allows at 100 to 175 °C in rev-vdW-DF2; 200 to 275 °C in r²SCAN+rVV10; 150 to 275 °C in optB88-vdW. That rate is an upper bound, and the pressure can be several powers of ten off, so any etching, onset or end of growth there is unsure. Growth counts as self-limited at 475 to 650 °C in r²SCAN+rVV10; 525 to 600 °C in optB88-vdW, though it's unlimited at a lower temperature. Only thresholds tell the two apart, so it may still rise in step with the dose. Near or below the simulated amounts of F*, DFT's layers rebuild the face or react, so their saturation is unsure, and a real face may go on reacting.", "rev-vdW-DF2": {"outcomes": {"50 to 600 °C": "unlimited growth, off the film's composition", "625 °C": "etching", "650 °C": "etching; a dose converts or removes nearly all of the main solid within reach, so the amounts may depend on that assumed depth"}, "°C": [100, 150, 200, 250, 300, 350, 400], "Mo in a cycle": [2100, 3100, 2000, 1200, 660, 260, 58], "Si in a cycle": [0, 0, 0, 0, 0, 0, 0], "Mo from the precursor alone": [2100, 3100, 2000, 1200, 660, 260, 58]}, "r²SCAN+rVV10": {"outcomes": {"50 to 100 °C": "no growth of MoSi2", "125 to 275 °C": "unlimited growth, off the film's composition", "300 to 450 °C": "no growth of MoSi2", "475 to 650 °C": "self-limited growth, off the film's composition"}, "°C": [100, 150, 200, 250, 300, 350, 400], "Mo in a cycle": [0.065, 1.7, 11, 13, 0, 0, 0], "Si in a cycle": [0, 0, 0, 0, -0.011, 0, 0], "Mo from the precursor alone": [0.072, 1.7, 11, 13, 0, 0, 0], "still_changing_in_the_last_cycle": "300 to 325 and 375 °C", "where_the_film_loses_almost_only_Si,_which_can't_last": "425 °C", "where_the_layer_swings_from_cycle_to_cycle_so_that_the_last_ones'_mean_is_given": "350 °C", "at_100_°C_where_the_cycles_give_no_growth": {"left_on_each_nm2": {"F*": 17, "Cl*": 2.4, "H*": 1.2, "SiF3*": 0.85}, "most_limiting_step": "MoF6* → MoF6(g), in the dose and purge of MoF5. Its barrier on the bare face is 3.16 eV. Made ten times faster both ways, it raises the growth a few cycles later from 0.066 to 0.47, the most of 4 tried that pile up no residue. Over the last 20 of 200 more cycles the mean growth is 0.55 with that haste, and 0.072 without."}}, "optB88-vdW": {"outcomes": {"50 to 475 °C": "unlimited growth, off the film's composition", "500 °C": "growth, off the film's composition; the deposit rises steeply with a longer dose of MoF5, to several layers", "525 to 600 °C": "self-limited growth, off the film's composition", "625 °C": "etching", "650 °C": "etching; a dose converts or removes nearly all of the main solid within reach, so the amounts may depend on that assumed depth"}, "°C": [100, 150, 200, 250, 300, 350, 400], "Mo in a cycle": [160, 760, 640, 310, 2.2, 0.6, 0.46], "Si in a cycle": [0, 0, 0, 0, 0, 0, 0], "Mo from the precursor alone": [160, 760, 640, 310, 2.2, 0.59, 0.44]}, "RPBE": {"outcomes": {"50 to 350 °C": "no growth of MoSi2", "375 to 525 °C": "etching", "550 to 650 °C": "etching; a dose converts or removes nearly all of the main solid within reach, so the amounts may depend on that assumed depth"}, "°C": [100, 150, 200, 250, 300, 350, 400], "Mo in a cycle": [0, 0, 0, 0, 0, -0.051, -0.41], "Si in a cycle": [0, 0, -0.039, 0, 0, -0.1, -0.81], "Mo from the precursor alone": [0, 0, 0, 0, 0, -0.01, "etches all within reach"], "still_changing_in_the_last_cycle": "150 °C", "where_the_film_loses_almost_only_Si,_which_can't_last": "125 and 175 to 225 °C", "at_350_°C_where_the_cycles_give_no_growth": {"left_on_each_nm2": {"F*": 8.6, "H*": 0.67, "MoF*": 0.28}}}, "rev-vdW-DF2, if every adsorbate crowds every other": {"50 to 600 °C": "unlimited growth, off the film's composition", "625 °C": "etching", "650 °C": "etching; a dose converts or removes nearly all of the main solid within reach, so the amounts may depend on that assumed depth"}, "rev-vdW-DF2, if a metal atom can join or leave the film with one halogen, as at a kink": {"50 to 600 °C": "unlimited growth, off the film's composition", "625 °C": "etching", "650 °C": "etching; a dose converts or removes nearly all of the main solid within reach, so the amounts may depend on that assumed depth"}}, "one_simulated_cycle": {"about": "Cycle 100 of rev-vdW-DF2's simulation at 50 °C, on each nm². Only the largest amounts are given.", "doses": [{"dose": "MoF5", "gases_given_off_less_taken_up": {"MoF6(g)": 160, "MoF5(g)": -120, "[MoF5]2(g)": -36, "[MoF5]3(g)": -0.33}, "left_after_its_purge": {"F*": 12, "MoCl*": 2.5, "H*": 1.2, "SiF3*": 1.2, "Cl*": 1.1, "MoCl2*": 0.064}, "change_in_solids": {"Mo(s)": 32}}, {"dose": "SiHCl3", "gases_given_off_less_taken_up": {}, "left_after_its_purge": {"F*": 12, "MoCl*": 2.5, "H*": 1.2, "SiF3*": 1.2, "Cl*": 1.1, "MoCl2*": 0.065}, "change_in_solids": {}}, {"dose": "H2", "gases_given_off_less_taken_up": {}, "left_after_its_purge": {"F*": 12, "MoCl*": 2.5, "H*": 1.2, "SiF3*": 1.2, "Cl*": 1.1, "MoCl2*": 0.064}, "change_in_solids": {}}], "atoms_still_piling_up_in_each_cycle": {"Mo": 0.015}}, "simulated_window_up_to_400_°C": {"rev-vdW-DF2": "none", "r²SCAN+rVV10": "none", "optB88-vdW": "none", "RPBE": "none", "agreement": "No functional has one.", "rev-vdW-DF2, if every adsorbate crowds every other": "none", "rev-vdW-DF2, if a metal atom can join or leave the film with one halogen, as at a kink": "none"}}